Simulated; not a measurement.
{"formula": "CaZnSi", "space_group": "P6_3/mmc", "property": "phonon-limited electrical resistivity", "method": {"name": "Harmonic phonons and their coupling to the electrons by linear response in r²SCAN, without spin–orbit coupling, and then the Boltzmann equation, whose result our own script scales to the converged plasma energy", "program": "dft", "known_error": "In our tests it gave 0.35 to 1.6 times the measured resistivities of 37 compounds, and typically 0.85 times."}, "notes": ["The mesh of phonons stands for a supercell 13 Å wide. The electrons' smearing of 0.4 eV, with which the phonons were calculated, can hide a weak charge-density wave. For the sums over the Fermi surface, the phonons and their coupling were interpolated onto a much denser mesh.", "The resistivity that is given without an axis is the inverse of the conductivity's mean over directions, the mean free path is a mean too, and the plasma energy a root mean square.", "The wire is a square one along the best of three directions at right angles, whose walls scatter every electron diffusely. Wires in other directions may differ: in our two tests on cubic metals, they gave up to 7% more in NiAl, and about twice as much in ReO₃.", "In our tests on 20 superconductors, λ in r²SCAN was typically 1.5 times the value inferred from experiment."], "caution": "Some of these results are doubtful; see the notes after them.", "structure": {"cell": {"a": 4.195, "c": 8.285}, "sites": [["Ca", "2a", 0, 0, 0], ["Zn", "2c", "1/3", "2/3", 0.25], ["Si", "2d", "1/3", "2/3", 0.75]], "relaxed_in": "r²SCAN", "starting_structure": "a calculated one from the Materials Project"}, "values": {"resistivity_300K_microohm_cm": 80, "resistivity_by_axis_300K_microohm_cm": {"a": 67, "c": 130}, "resistivity_rise_300K_percent_per_K": 0.37, "resistivity_77K_microohm_cm": 11, "resistivity_of_8nm_wire_along_best_of_three_axes_300K_microohm_cm": 180, "current_weighted_mean_free_path_300K_nm": 18, "drude_lifetime_300K_fs": 27, "electronic_thermal_conductivity_by_wiedemann_franz_300K_W_per_m_K": 9.2, "plasma_energy_eV": 1.5, "plasma_energy_by_axis_eV": {"a": 1.6, "c": 1.2}, "root_mean_square_fermi_speed_1e6_m_per_s": 0.34, "states_of_both_spins_at_fermi_level_per_eV_per_atom": 0.15, "electron_phonon_coupling_lambda": 0.14, "transport_electron_phonon_coupling": 0.2, "phonon_energy_below_which_half_of_the_transport_coupling_lies_meV": 20, "phonon_energy_below_which_half_of_the_resistivity_at_77K_lies_meV": 20}, "ground_state": {"method": "r²SCAN", "program": "dft", "energy_above_hull_meV_per_atom": 0, "magnetic_order": "none"}, "notes_on_the_results": {"notes": ["The ground state is a semimetal, whose bands overlap by under 0.5 eV, so the values depend strongly on where the functional puts the bands' edges. Two such crystals that we compared with measurements got only about a third of their measured resistivities.", "In μΩ cm, the resistivity is 1207 times the transport coupling, λ_tr, over the square of the plasma energy in eV, times 0.94 for how fully 300 K excites the phonons, and times 0.78 for the rest: the current favours the states that scatter least, and the bands change within kT of the Fermi level. The rise with temperature and the value at 77 K are by Ziman's formula, which at 77 K lay 10 to 80% above the full Boltzmann equation in our tests.", "The mean free path isn't scaled to the converged plasma energy, and its convergence with the mesh for the Fermi surface wasn't checked. With an eighth of the points on the mesh for the Fermi surface, the resistivity comes out 4% lower, and changes by up to 13% along single directions, and the wire's differs by 12%. That is usually mostly the coarser mesh's own error, and no error bar. The full mesh's density of states is within 3% of the converged one. The phonons' own mesh wasn't refined. At q = (0.5, 0, 0) and q = (0.5, 0, 0.5) in the reciprocal axes of the cell that is given, where a distortion would double the primitive cell, the phonons are merely interpolated, so an instability there could be missed.", "The remaining notes are on the crystal's structure and ground state.", "Learned potentials relaxed some other structures of this formula and put them higher, and DFT didn't calculate them, so one may still be lower."]}, "run_times": {"this_property": ["r²SCAN single point, 2 runs (6 atoms): 6 s (108 k-points) and 12 s (864 k-points) on 4 vCPUs (AMD EPYC).", "r²SCAN relaxation (6 atoms, 405 k-points, 2 steps): 10 s on 4 vCPUs (AMD EPYC).", "r²SCAN DFPT electron–phonon coupling with its ground state, Boltzmann resistivity and Eliashberg equations (6 atoms, 486 k-points, 18-point q-mesh, 9,216-point fine k- and q-mesh): 39 min on 16 vCPUs (AMD EPYC).", "Together these used 11 vCPU-hours."]}}